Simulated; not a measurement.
{"material": "amorphous SiO₂/largely crystalline HfO₂ with an oxide layer of 50% Tm and 50% Zr", "family": "dipole layers between amorphous silica and largely crystalline hafnia", "design": {"dopant": "Tm", "codopant": "Zr", "share": 50}, "added_cations_1e14_per_cm2": {"Tm": 3.63, "Zr": 3.63}, "method": "Learned potentials made this structure. NEP89 quenched the two films, and PET-MAD relaxed them, and then, with every mass set to 25 u, melted the middle of the stack at 5000 K, held it at 3200 K for 4.5 ps, cooled it to 1400 K in 9 ps and then to 100 K, and relaxed it. r²SCAN in our DFT code at 500 eV (PAW, Γ point, dipole correction) then relaxed it for up to 12 steps, towards 0.12 eV/Å. Atoms tagged 0 stayed where the potentials put them, and those tagged 2 moved as one body. The undoped stacks' and crystalline oxides' values were calculated beforehand in our DFT code, with the same PAW files. A threshold shift is the vacuum step of a blank, which is the same stack with a layer of HfO₂, less this stack's. The learned potential is poor for open 4f shells, so it melted Lu in place of Tm, and only the DFT relaxation tells the two apart. There Tm is trivalent, with its 4f electrons held in the core, so their levels are left out of the gap.", "check_against_measurements": "This method missed its check: for six elements, differences between mean shifts were 0.32 V off, where 0.25 was allowed and predicting no change gives 0.44. That supports a large change's direction, and not its size. The other quantities are unchecked. No measured shift was compared for Tm. No measured shift was compared for Zr.", "limits": "There is no silicon channel, gate metal or fixed charge, and the layer was put at the interface by hand. The potentials have no explicit long-range electrostatics. PET-MAD's energies favour large dipoles more than r²SCAN's do, so it probably exaggerates differences between layers. The slab's free faces can set its gap. The melt's height is fixed by an assumed volume for each oxide, which the added thickness mostly repeats.", "note": "This is one small glass. Its step scatters from glass to glass by 0.6 to 1.2 V, depending on the layer, so only the mean of many is a prediction. A state's shares are as our DFT code divides it among the atoms, and another division would give other shares.", "caution": "Some of these results are doubtful; see the notes after them.", "zero_of_the_shifts": "The blank only adds HfO₂ to HfO₂, which should shift nothing, yet its vacuum step lies 0.26 ± 0.05 V from that of the stack with no layer, for an unknown cause. So the zero of these shifts is unsure by about that much, and those from the blank were mostly more negative than the measured ones. This layer's mean shift is negative from the blank and positive from the stack with no layer, so the calculation doesn't show which way it moves a threshold.", "threshold_shift_of_all_cells_V": {"mean": -0.135, "standard_error": 0.071, "cells": 128, "mean_from_the_stack_with_no_layer": 0.13}, "r2SCAN": {"vacuum_step_hafnia_less_silica_eV": -1.273, "slab_gap_eV": 3.987, "highest_filled_state_shares": {"O": 0.95, "Si": 0.04, "Hf": 0.0, "Zr": 0.0, "Tm": 0.02}, "lowest_empty_state_shares": {"O": 0.29, "Si": 0.01, "Hf": 0.04, "Zr": 0.66, "Tm": 0.01}, "threshold_shift_V": -0.22, "largest_force_left_eV_per_angstrom": 0.341, "dopants": {"Tm": {"effective_coordination_number": 5.06, "oxygen_bond_angstrom": 2.226, "share_of_its_oxygens_on_Si": 0.79, "share_of_its_oxygens_on_Hf": 0.21}, "Zr": {"effective_coordination_number": 4.97, "oxygen_bond_angstrom": 2.068, "share_of_its_oxygens_on_Si": 0.59, "share_of_its_oxygens_on_Hf": 0.41}}, "Si_O_Si_bridges": 37, "oxygens_on_one_Si": 21, "O_O_bonds": 0}, "HSE06_on_that_structure": {"vacuum_step_hafnia_less_silica_eV": -1.358, "slab_gap_eV": 5.185}, "structure_from_the_learned_potentials": {"cell_angstrom": [10.5, 10.5, 29.0], "elements": "O Si Si O O Si Si O O Si O O Si O O O O O Si O O O O O O O O O Si O O Si O O O Si Si O O O Si O O O Si O O Si O O Si Si Si O Si O O O O Si O O Si Si Si O Si Si O O O O Hf Hf O Hf Hf O O O Hf Hf O O O O O O O O O O Hf O O O Hf Hf Hf O O O O O O Hf O Hf O O O O O O O O O Hf Hf Hf O O O Hf O O O Hf O O Hf Hf Hf O O Hf O O Hf O O Hf O Hf O O O Zr O O Tm Zr O Tm O O O O Tm O Zr Zr Tm O O O", "tags": "1000101111101001001100001010101011101111000010000101110001101010001001101211121122121222121222211212211122211212112222212111111212112122221111221111111111111111111111", "positions_angstrom": [[9.952, 0.107, 9.797], [2.773, 7.508, 6.027], [5.548, 6.995, 6.831], [3.584, 1.217, 7.772], [1.497, 2.888, 9.041], [3.217, 6.475, 8.538], [0.542, 4.043, 9.803], [5.978, 9.976, 16.511], [2.578, 0.728, 10.272], [8.578, 10.393, 10.627], [7.602, 3.492, 11.89], [2.497, 7.604, 7.627], [6.309, 0.277, 15.114], [8.548, 8.969, 5.87], [0.393, 4.509, 6.606], [8.393, 6.448, 12.051], [6.854, 7.806, 7.343], [10.115, 5.268, 8.969], [2.843, 1.853, 9.199], [8.346, 9.013, 11.36], [9.142, 8.653, 8.44], [6.147, 5.694, 6.07], [2.276, 0.732, 5.64], [8.913, 0.657, 7.407], [5.34, 10.055, 14.019], [10.33, 0.14, 5.262], [6.448, 7.887, 12.897], [8.212, 4.478, 7.313], [1.497, 0.2, 15.107], [4.796, 1.503, 5.49], [7.942, 2.488, 9.365], [2.027, 4.667, 6.56], [3.039, 6.681, 10.113], [9.718, 4.55, 16.55], [4.036, 2.904, 9.744], [0.05, 9.358, 8.86], [5.201, 3.923, 9.464], [7.855, 10.398, 14.883], [7.374, 0.002, 9.544], [1.286, 7.078, 12.283], [6.69, 4.342, 6.77], [7.545, 0.778, 5.146], [4.416, 7.71, 5.875], [2.776, 3.269, 6.15], [8.447, 5.318, 15.777], [5.593, 3.934, 7.913], [2.401, 5.958, 5.592], [9.656, 5.201, 7.422], [9.346, 6.672, 6.811], [8.544, 1.158, 11.622], [8.824, 0.057, 5.874], [2.274, 6.103, 11.44], [8.038, 7.963, 12.492], [0.991, 8.653, 9.935], [1.202, 10.078, 5.967], [2.55, 5.073, 8.048], [4.798, 6.534, 8.192], [1.422, 4.834, 10.893], [5.736, 4.863, 10.56], [6.364, 1.635, 5.903], [9.985, 3.246, 10.723], [6.475, 1.238, 7.485], [8.509, 2.64, 10.935], [3.366, 1.736, 6.257], [7.773, 1.135, 8.469], [0.888, 9.844, 7.558], [4.992, 8.65, 13.211], [8.456, 7.984, 7.135], [6.737, 3.186, 5.658], [3.399, 5.593, 12.496], [6.957, 5.012, 16.468], [1.851, 8.677, 5.374], [4.559, 3.119, 19.684], [4.633, 2.119, 23.428], [2.861, 1.92, 19.909], [8.045, 2.802, 19.816], [1.161, 8.252, 19.769], [2.882, 0.971, 23.852], [9.904, 1.959, 19.916], [8.03, 1.346, 18.226], [2.88, 10.036, 22.325], [6.385, 10.035, 22.323], [4.848, 7.005, 18.079], [4.633, 3.372, 21.846], [6.454, 9.726, 19.964], [6.385, 8.662, 23.793], [9.883, 8.661, 23.804], [8.144, 8.624, 21.841], [8.17, 6.779, 18.267], [2.88, 6.223, 23.853], [6.446, 7.194, 20.037], [4.633, 0.647, 22.037], [9.88, 4.781, 22.329], [8.132, 5.9, 22.033], [6.384, 0.97, 23.851], [2.838, 9.745, 20.222], [8.205, 8.303, 19.669], [4.632, 7.37, 23.425], [2.936, 5.857, 18.256], [1.124, 8.624, 21.841], [8.135, 3.374, 21.844], [9.767, 9.791, 20.174], [3.009, 6.636, 16.344], [1.07, 1.684, 18.048], [1.132, 0.651, 22.036], [2.879, 4.783, 22.331], [4.631, 5.897, 22.038], [1.186, 3.096, 19.681], [6.176, 4.483, 20.214], [6.384, 3.412, 23.799], [4.557, 1.709, 18.004], [8.135, 0.65, 22.033], [5.253, 4.783, 14.363], [9.88, 7.219, 20.026], [1.131, 3.372, 21.849], [2.878, 8.663, 23.793], [6.382, 6.222, 23.852], [8.135, 2.117, 23.427], [6.382, 4.784, 22.328], [6.485, 5.672, 18.588], [4.634, 8.622, 21.841], [6.219, 1.908, 19.937], [2.962, 7.192, 19.826], [6.159, 0.477, 18.371], [8.662, 9.324, 17.807], [10.214, 4.554, 20.148], [8.14, 4.317, 18.643], [8.134, 7.37, 23.424], [1.081, 6.786, 18.254], [9.878, 3.409, 23.803], [9.932, 0.422, 18.499], [2.754, 0.436, 18.455], [1.129, 7.37, 23.426], [2.931, 4.498, 20.064], [9.879, 6.218, 23.854], [9.883, 10.032, 22.327], [9.882, 0.966, 23.854], [1.13, 5.898, 22.038], [4.696, 8.273, 19.784], [1.441, 4.289, 17.95], [1.109, 9.647, 18.355], [9.88, 5.663, 18.528], [2.882, 3.412, 23.804], [1.132, 2.117, 23.431], [9.108, 8.234, 13.701], [4.338, 7.667, 14.374], [4.382, 9.607, 18.301], [8.986, 8.981, 15.712], [1.236, 5.083, 14.532], [9.03, 6.873, 15.819], [4.095, 8.59, 16.331], [3.333, 5.689, 14.485], [5.991, 1.864, 15.356], [10.131, 6.276, 13.454], [4.779, 4.39, 17.986], [3.26, 3.903, 15.754], [1.726, 10.189, 13.615], [8.404, 4.959, 14.211], [2.12, 9.582, 11.52], [4.044, 8.86, 11.98], [5.287, 3.635, 15.988], [1.173, 3.647, 15.957], [6.703, 5.127, 12.568], [1.198, 1.831, 15.23], [0.13, 9.993, 15.792], [2.714, 10.303, 16.22]]}, "structure_after_r2SCAN": {"cell_angstrom": [10.5, 10.5, 29.0], "elements": "O Si Si O O Si Si O O Si O O Si O O O O O Si O O O O O O O O O Si O O Si O O O Si Si O O O Si O O O Si O O Si O O Si Si Si O Si O O O O Si O O Si Si Si O Si Si O O O O Hf Hf O Hf Hf O O O Hf Hf O O O O O O O O O O Hf O O O Hf Hf Hf O O O O O O Hf O Hf O O O O O O O O O Hf Hf Hf O O O Hf O O O Hf O O Hf Hf Hf O O Hf O O Hf O O Hf O Hf O O O Zr O O Tm Zr O Tm O O O O Tm O Zr Zr Tm O O O", "tags": "1000101111101001001100001010101011101111000010000101110001101010001001101211121122121222121222211212211122211212112222212111111212112122221111221111111111111111111111", "positions_angstrom": [[10.021, 0.11, 9.802], [2.773, 7.508, 6.027], [5.548, 6.995, 6.831], [3.584, 1.217, 7.772], [1.434, 2.894, 9.158], [3.217, 6.475, 8.538], [0.48, 4.067, 9.836], [6.213, 9.568, 16.157], [2.568, 0.667, 10.247], [8.662, 10.421, 10.661], [7.307, 3.386, 11.7], [2.497, 7.604, 7.627], [6.394, -0.065, 14.773], [8.548, 8.969, 5.87], [0.393, 4.509, 6.606], [8.427, 6.312, 11.572], [6.854, 7.806, 7.343], [10.115, 5.268, 8.969], [2.826, 1.821, 9.214], [8.509, 9.05, 11.426], [9.142, 8.653, 8.44], [6.147, 5.694, 6.07], [2.276, 0.732, 5.64], [8.913, 0.657, 7.407], [5.276, 9.734, 13.801], [10.33, 0.14, 5.262], [6.602, 7.679, 12.65], [8.212, 4.478, 7.313], [1.438, -0.118, 15.002], [4.796, 1.503, 5.49], [8.109, 2.486, 9.3], [2.027, 4.667, 6.56], [3.041, 6.684, 10.084], [9.777, 4.614, 16.094], [3.99, 2.911, 9.746], [0.05, 9.358, 8.86], [5.124, 3.951, 9.426], [7.898, 10.024, 14.353], [7.424, 0.042, 9.604], [1.549, 7.006, 12.343], [6.69, 4.342, 6.77], [7.545, 0.778, 5.146], [4.416, 7.71, 5.875], [2.776, 3.269, 6.15], [8.349, 5.169, 15.411], [5.593, 3.934, 7.913], [2.401, 5.958, 5.592], [9.656, 5.201, 7.422], [9.346, 6.672, 6.811], [8.657, 1.213, 11.624], [8.824, 0.057, 5.874], [2.43, 6.042, 11.412], [8.229, 7.75, 12.275], [0.949, 8.538, 9.883], [1.202, 10.078, 5.967], [2.55, 5.073, 8.048], [4.798, 6.534, 8.192], [1.265, 4.95, 10.965], [5.647, 4.994, 10.414], [6.364, 1.635, 5.903], [9.868, 3.496, 10.91], [6.475, 1.238, 7.485], [8.45, 2.663, 10.917], [3.366, 1.736, 6.257], [7.773, 1.135, 8.469], [0.888, 9.844, 7.558], [5.086, 8.36, 12.898], [8.456, 7.984, 7.135], [6.737, 3.186, 5.658], [3.571, 5.293, 12.229], [7.005, 4.457, 16.106], [1.851, 8.677, 5.374], [4.752, 2.422, 19.368], [4.818, 1.406, 23.096], [3.036, 1.274, 19.686], [8.285, 2.181, 19.451], [1.32, 7.58, 19.441], [3.067, 0.257, 23.52], [10.089, 1.242, 19.588], [8.235, 0.738, 17.882], [3.065, 9.323, 21.993], [6.571, 9.322, 21.991], [4.984, 6.209, 17.844], [4.818, 2.658, 21.515], [6.621, 9.045, 19.682], [6.57, 7.949, 23.461], [10.068, 7.948, 23.473], [8.329, 7.91, 21.51], [8.35, 6.107, 17.98], [3.066, 5.51, 23.522], [6.627, 6.522, 19.72], [4.818, -0.066, 21.706], [10.066, 4.068, 21.997], [8.318, 5.186, 21.702], [6.569, 0.257, 23.52], [3.068, 9.048, 19.907], [8.382, 7.631, 19.349], [4.818, 6.656, 23.093], [3.098, 5.25, 17.926], [1.31, 7.91, 21.51], [8.32, 2.66, 21.513], [9.982, 9.077, 19.835], [3.135, 6.371, 16.052], [1.304, 0.994, 17.828], [1.317, -0.063, 21.704], [3.065, 4.069, 22.0], [4.817, 5.184, 21.707], [1.332, 2.41, 19.361], [6.408, 3.79, 19.878], [6.57, 2.698, 23.468], [4.723, 0.977, 17.804], [8.32, -0.063, 21.701], [5.225, 4.499, 14.104], [10.059, 6.518, 19.717], [1.317, 2.659, 21.517], [3.064, 7.949, 23.461], [6.568, 5.508, 23.52], [8.32, 1.404, 23.095], [6.568, 4.07, 21.997], [6.664, 5.005, 18.28], [4.819, 7.909, 21.51], [6.454, 1.256, 19.622], [3.12, 6.516, 19.516], [6.407, -0.173, 18.122], [8.714, 8.738, 17.555], [10.273, 3.799, 19.861], [8.348, 3.621, 18.178], [8.32, 6.656, 23.093], [1.256, 6.141, 17.936], [10.064, 2.696, 23.471], [10.134, -0.265, 18.134], [2.956, -0.193, 18.233], [1.314, 6.657, 23.094], [3.087, 3.834, 19.646], [10.065, 5.504, 23.522], [10.068, 9.318, 21.995], [10.068, 0.253, 23.522], [1.316, 5.185, 21.706], [4.869, 7.578, 19.44], [1.326, 3.671, 17.632], [1.329, 8.959, 18.038], [10.044, 5.002, 18.251], [3.068, 2.699, 23.472], [1.317, 1.403, 23.099], [9.347, 7.708, 13.473], [4.442, 7.294, 13.973], [4.589, 8.902, 17.93], [8.88, 8.618, 15.381], [1.306, 4.714, 14.071], [8.094, 6.784, 15.564], [4.168, 8.297, 15.892], [3.333, 5.408, 14.241], [6.053, 1.499, 15.003], [10.258, 5.678, 12.675], [4.977, 3.662, 17.664], [3.233, 3.687, 15.588], [1.65, 9.885, 13.504], [8.469, 4.864, 13.826], [2.147, 9.382, 11.454], [4.148, 8.648, 11.676], [5.344, 3.252, 15.638], [1.151, 3.388, 15.581], [6.59, 5.154, 12.378], [1.178, 1.529, 15.042], [0.059, 9.762, 15.762], [2.756, 9.937, 15.956]]}, "notes_on_the_results": {"known_limit": "Where our DFT code holds a lanthanide's 4f shell in the core, it uses pslibrary's PAW files with an added f projector. That projector was set by agreement with VASP, so a repeat in VASP isn't wholly independent. "}, "run_times": ["melt and quench of 2 cells with the learned potential PET-MAD, 64 runs (166 atoms): 2,627 to 6,850 s each on 4 vCPUs (AMD EPYC, Intel Xeon).", "r²SCAN relaxation in our DFT code, 128 runs (166 atoms): 137 to 1,995 s each on 16 vCPUs (AMD EPYC, Intel Xeon).", "HSE06 single point in our DFT code, 4 runs (166 atoms): 693 to 1,357 s each on 16 vCPUs (AMD EPYC, Intel Xeon)."]}